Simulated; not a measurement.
{"material": "Im-3m Ta(110) on Pm-3m BaMoO₃(110)", "family": "joints between two conductors", "design": {"substrate": "BaMoO3", "film": "Ta", "fit": 1}, "method": "One abrupt interface between two stoichiometric slabs in vacuum, at 0 K, with the film strained to the substrate. Indices are on the axes of each space group's standard setting. Each crystal was relaxed beforehand in r²SCAN+rVV10 in VASP. The learned potential PET-MAD ranked its faces and endings, and with D3 chose the arrangement, and but for magnetic metals and some other magnets set the film's thinning and inner displacements and each slab's far face, which DFT holds as they are. r²SCAN+rVV10 in our DFT code (PAW, 480 eV, dipole correction) relaxed up to 6 Å on each side of the interface, and the same atoms of each slab alone, for up to three pairs of endings. The values are those of the pair with the highest work of separation less the cost of its two cuts, which is the potential's less what the bare slabs gain in DFT.", "check_against_measurements": {"summary": "The works were compared with published values for 30 pairs. The 6 pairs of solid elements, whose values rest on estimated surface energies, were 0.27 J/m² off (root mean square), but the 24 of a metal on a carbide, nitride or boride, mostly measured as liquid drops and then raised by 28% (the median by which the solid metals' calculated surface energies exceed their liquids' measured surface tensions), were 1.3 J/m² too high on average, and their differences hardly beat predicting none (1.15 against 1.26 J/m²). The work functions of 41 faces, nearly all of elements, were 0.31 eV off, and 0.11 eV too low on average. Works between other compounds, and the distance, are unchecked. About a fifth of the library was added after this comparison: most of its magnets, ordered alloys and semimetals, every crystal of over 24 atoms, and those with Pr, Nd or a noble gas.", "properties": {"work of separation": {"bar": "missed, with an error in a change of 1.18 J/m², against a bar of 0.45 and 1.44 for predicting no change", "least_change_taken_as_resolved": "1.45 J/m²"}, "contact potential": {"bar": "missed, with an error in a change of 0.41 eV, against a bar of 0.30 and 0.82 for predicting no change", "least_change_taken_as_resolved": "0.45 eV"}}}, "warnings": ["Nothing tests how far the two crystals would react in time, or whether this interface could be grown. Other faces, endings or oxygen contents can give very different values."], "substrate": {"formula": "BaMoO3", "space_group": "Pm-3m", "lattice_lengths_A": [4.03, 4.03, 4.03], "face": "(110)", "cells_in_the_ending": 1, "outer_planes_before_relaxing": "O, BaMoO at 1.4 Å, O₂ at 2.8 Å (the cut goes through a plane of O₂, and leaves it partly filled, with O)", "on_the_relaxed_bare_face": "each element's outermost atom lies at a depth of 0.0 Å for O, 1.1 Å for Ba and 1.3 Å for Mo", "bare_work_function_eV": 3.46}, "film": {"formula": "Ta", "space_group": "Im-3m", "lattice_lengths_A": [3.294, 3.294, 3.294], "face": "(110)", "cells_in_the_ending": 1, "outer_planes_before_relaxing": "Ta, Ta at 2.3 Å", "note": "The lattice lengths are the unstrained crystal's, and the bare levels the strained film's.", "bare_work_function_eV": 4.95}, "fit": "6 cells of Ta(110) on 2 of BaMoO₃(110), with [1-1-1] along [1-10], in 45.9 Å² and 80 atoms; the film is strained by −0.1% and −0.1% in the plane and +0.2% along its normal", "values": {"work_of_separation_J_per_m2": 2.75, "shortest_distance_across_A": 2.05, "contact_potential_eV": 1.49}, "standard_errors": {}, "definitions": {"work_of_separation_J_per_m2": "The energy to part the interface into two relaxed slabs, with the film still strained.", "shortest_distance_across_A": "The shortest distance between an atom of the substrate and one of the film.", "contact_potential_eV": "The film's work function less the substrate's, on the bare faces that join."}, "search": ["the learned potential PET-MAD, with D3's dispersion, relaxed 32 placings, and has a work of separation of 2.78 J/m² for this one", "BaMoO₃ ends, before relaxing and in one cell of its face, in O, BaMoO at 1.4 Å, O₂ at 2.8 Å (the cut goes through a plane of O₂, and leaves it partly filled, with O)"], "other_endings": [], "bonding": "shortest distance across 2.05 Å (Ta–O, the film's atom first); contacts within 1.17 times their covalent radii and 0.7 Å of both atoms' shortest: Ta–O 15.2 per nm² at 2.05–2.35 Å, Ta–Mo 2.2 per nm² at 2.68 Å", "structure": {"cell_A": [[0.0, 5.699, 0.0], [-8.06, 0.0, 0.0], [0.0, 0.0, 38.4]], "symbols": "O Ba Mo O O O Ba Mo O O O Ba Mo O O O Ba Mo O O O Ba Mo O O O Ba Mo O O O Ba Mo O O O Ba Mo O O O Ba Mo O O O Ba Mo O O Ta Ta Ta Ta Ta Ta Ta Ta Ta Ta Ta Ta Ta Ta Ta Ta Ta Ta Ta Ta Ta Ta Ta Ta Ta Ta Ta Ta Ta Ta", "substrate_atoms": 50, "positions_from_the_learned_potential_A": [[-2.01, 4.24, 6.88], [-4.03, 0.06, 8.12], [-2.02, 3.03, 8.18], [-4.03, 2.86, 8.22], [-2.01, 1.38, 9.55], [-2.01, 4.2, 9.71], [-4.03, 2.82, 11.05], [-2.02, 0.0, 11.03], [-4.03, 0.0, 11.01], [-2.02, 4.27, 12.47], [-2.02, 1.42, 12.47], [-4.03, 0.0, 13.89], [-2.02, 2.85, 13.89], [-4.03, 2.85, 13.89], [-2.02, 1.43, 15.31], [-2.01, 4.28, 15.3], [-4.04, 2.83, 16.78], [-2.02, 5.69, 16.71], [-4.03, 5.68, 16.71], [-1.97, 4.2, 18.11], [-2.03, 1.35, 18.2], [-4.04, 5.6, 19.38], [-2.05, 2.74, 19.71], [-4.01, 2.86, 19.67], [-1.83, 4.46, 21.06], [-6.04, 4.24, 6.88], [-0.0, 0.06, 8.12], [-6.05, 3.03, 8.18], [-8.06, 2.86, 8.22], [-6.04, 1.38, 9.55], [-6.04, 4.2, 9.71], [-0.0, 2.82, 11.05], [-6.05, 0.0, 11.03], [-0.0, 0.0, 11.01], [-6.04, 4.27, 12.47], [-6.04, 1.42, 12.47], [0.0, 0.0, 13.89], [-6.04, 2.85, 13.89], [0.0, 2.85, 13.89], [-6.03, 1.44, 15.32], [-6.04, 4.28, 15.3], [-8.05, 2.82, 16.77], [-6.04, 5.7, 16.73], [-8.06, 0.01, 16.68], [-6.08, 4.21, 18.12], [-6.03, 1.38, 18.27], [-0.01, 5.62, 19.32], [-5.99, 2.81, 19.83], [-0.0, 2.65, 19.98], [-6.27, 4.77, 21.02], [-2.74, 2.82, 31.52], [-4.08, 1.87, 29.31], [-2.73, 2.82, 26.94], [-4.09, 1.85, 24.61], [-2.64, 2.92, 22.31], [-5.42, 3.77, 31.52], [-6.76, 2.82, 29.31], [-5.42, 3.77, 26.94], [-6.79, 2.81, 24.58], [-5.33, 3.61, 22.42], [-0.05, 4.72, 31.52], [-1.39, 3.77, 29.31], [-0.05, 4.72, 26.94], [-1.38, 3.79, 24.62], [-0.03, 4.76, 22.38], [-2.74, 5.67, 31.52], [-4.08, 4.72, 29.31], [-2.73, 5.67, 26.94], [-4.06, 4.73, 24.63], [-2.74, 0.12, 22.4], [-5.42, 0.92, 31.52], [-6.76, 5.67, 29.31], [-5.42, 0.92, 26.94], [-6.75, 5.68, 24.6], [-5.52, 0.79, 22.26], [-0.05, 1.87, 31.52], [-1.39, 0.92, 29.31], [-0.05, 1.87, 26.94], [-1.37, 0.94, 24.58], [-0.03, 1.96, 22.05]], "relaxed_positions_A": [[-2.01, 4.24, 6.88], [-4.03, 0.06, 8.12], [-2.02, 3.03, 8.18], [-4.03, 2.86, 8.22], [-2.01, 1.38, 9.55], [-2.01, 4.2, 9.71], [-4.03, 2.82, 11.05], [-2.02, 0.0, 11.03], [-4.03, 0.0, 11.01], [-2.02, 4.27, 12.47], [-2.02, 1.42, 12.47], [-4.03, 0.0, 13.89], [-2.02, 2.85, 13.89], [-4.03, 2.85, 13.89], [-2.02, 1.45, 15.31], [-2.01, 4.3, 15.29], [-4.05, 2.86, 16.83], [-2.02, 5.71, 16.71], [-4.03, 5.71, 16.7], [-1.98, 4.22, 18.11], [-2.02, 1.36, 18.23], [-4.06, 5.61, 19.4], [-2.01, 2.74, 19.72], [-4.01, 2.88, 19.64], [-1.89, 4.44, 21.06], [-6.04, 4.24, 6.88], [-0.0, 0.06, 8.12], [-6.05, 3.03, 8.18], [-8.06, 2.86, 8.22], [-6.04, 1.38, 9.55], [-6.04, 4.2, 9.71], [-0.0, 2.82, 11.05], [-6.05, 0.0, 11.03], [-0.0, 0.0, 11.01], [-6.04, 4.27, 12.47], [-6.04, 1.42, 12.47], [0.0, 0.0, 13.89], [-6.04, 2.85, 13.89], [0.0, 2.85, 13.89], [-6.04, 1.46, 15.32], [-6.05, 4.31, 15.29], [-8.03, 2.85, 16.81], [-6.04, 5.72, 16.72], [-8.05, 0.03, 16.67], [-6.07, 4.25, 18.08], [-6.04, 1.37, 18.27], [-0.0, 5.61, 19.34], [-6.02, 2.76, 19.94], [0.01, 2.68, 19.94], [-6.31, 4.68, 21.03], [-2.74, 2.8, 31.53], [-4.08, 1.86, 29.32], [-2.73, 2.8, 26.96], [-4.09, 1.83, 24.62], [-2.67, 2.88, 22.31], [-5.42, 3.75, 31.53], [-6.76, 2.81, 29.32], [-5.42, 3.75, 26.96], [-6.8, 2.78, 24.63], [-5.32, 3.63, 22.49], [-0.05, 4.7, 31.53], [-1.39, 3.76, 29.32], [-0.05, 4.7, 26.96], [-1.38, 3.77, 24.66], [-0.02, 4.73, 22.42], [-2.74, 5.65, 31.53], [-4.08, 4.7, 29.32], [-2.73, 5.65, 26.96], [-4.05, 4.71, 24.7], [-2.78, 0.06, 22.44], [-5.42, 0.9, 31.53], [-6.76, 5.65, 29.32], [-5.42, 0.9, 26.96], [-6.76, 5.64, 24.64], [-5.51, 0.81, 22.26], [-0.05, 1.85, 31.53], [-1.39, 0.91, 29.32], [-0.05, 1.85, 26.96], [-1.37, 0.93, 24.59], [-0.06, 1.92, 22.1]], "largest_force_eV_per_A": 0.059}, "run_times": ["structure search with the learned potential PET-MAD and D3 (80 atoms): 146 s on 16 vCPUs (Intel Xeon).", "r²SCAN+rVV10 relaxation of a slab in our DFT code, 3 runs (30 to 80 atoms): 64 to 348 s each on 16 vCPUs (Intel Xeon).", "r²SCAN+rVV10 single point of a slab in our DFT code, 3 runs (30 to 80 atoms): 44 to 131 s each on 16 vCPUs (Intel Xeon)."]}